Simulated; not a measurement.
{"material": "amorphous SiO₂/largely crystalline HfO₂ with an oxide layer of 75% Dy and 25% Sm", "family": "dipole layers between amorphous silica and largely crystalline hafnia", "design": {"dopant": "Dy", "codopant": "Sm", "share": 25}, "added_cations_1e14_per_cm2": {"Dy": 5.44, "Sm": 1.81}, "method": "Learned potentials made this structure. NEP89 quenched the two films, and PET-MAD relaxed them, and then, with every mass set to 25 u, melted the middle of the stack at 5000 K, held it at 3200 K for 4.5 ps, cooled it to 1400 K in 9 ps and then to 100 K, and relaxed it. r²SCAN in our DFT code at 500 eV (PAW, Γ point, dipole correction) then relaxed it for up to 12 steps, towards 0.12 eV/Å. Atoms tagged 0 stayed where the potentials put them, and those tagged 2 moved as one body. The undoped stacks' and crystalline oxides' values were calculated beforehand in our DFT code, with the same PAW files. A threshold shift is the vacuum step of a blank, which is the same stack with a layer of HfO₂, less this stack's. The learned potential is poor for open 4f shells, so it melted Y in place of Dy, and only the DFT relaxation tells the two apart. There Dy is trivalent, with its 4f electrons held in the core, so their levels are left out of the gap. The learned potential is poor for open 4f shells, so it melted Y in place of Sm, and only the DFT relaxation tells the two apart. There Sm is trivalent, with its 4f electrons held in the core, so their levels are left out of the gap.", "check_against_measurements": "This method missed its check: for six elements, differences between mean shifts were 0.32 V off, where 0.25 was allowed and predicting no change gives 0.44. That supports a large change's direction, and not its size. The other quantities are unchecked. Measured with Dy alone, in other stacks: about −0.25 V from a 1 nm cap, of which an unknown share reached the interface (Van Elshocht et al., Journal of Vacuum Science and Technology B 27, 209, 2009). No measured shift was compared for Sm.", "limits": "There is no silicon channel, gate metal or fixed charge, and the layer was put at the interface by hand. The potentials have no explicit long-range electrostatics. PET-MAD's energies favour large dipoles more than r²SCAN's do, so it probably exaggerates differences between layers. The slab's free faces can set its gap. The melt's height is fixed by an assumed volume for each oxide, which the added thickness mostly repeats.", "note": "This is one small glass. Its step scatters from glass to glass by 0.6 to 1.2 V, depending on the layer, so only the mean of many is a prediction. A state's shares are as our DFT code divides it among the atoms, and another division would give other shares.", "caution": "Some of these results are doubtful; see the notes after them.", "zero_of_the_shifts": "The blank only adds HfO₂ to HfO₂, which should shift nothing, yet its vacuum step lies 0.26 ± 0.05 V from that of the stack with no layer, for an unknown cause. So the zero of these shifts is unsure by about that much, and those from the blank were mostly more negative than the measured ones.", "threshold_shift_of_all_cells_V": {"mean": -0.396, "standard_error": 0.062, "cells": 128, "mean_from_the_stack_with_no_layer": -0.131}, "r2SCAN": {"vacuum_step_hafnia_less_silica_eV": -1.515, "slab_gap_eV": 4.297, "highest_filled_state_shares": {"Si": 0.02, "O": 0.95, "Hf": 0.01, "Dy": 0.02, "Sm": 0.0}, "lowest_empty_state_shares": {"Si": 0.0, "O": 0.39, "Hf": 0.6, "Dy": 0.0, "Sm": 0.0}, "threshold_shift_V": -0.264, "largest_force_left_eV_per_angstrom": 1.323, "dopants": {"Dy": {"effective_coordination_number": 5.56, "oxygen_bond_angstrom": 2.278, "share_of_its_oxygens_on_Si": 0.41, "share_of_its_oxygens_on_Hf": 0.59}, "Sm": {"effective_coordination_number": 4.96, "oxygen_bond_angstrom": 2.368, "share_of_its_oxygens_on_Si": 0.7, "share_of_its_oxygens_on_Hf": 0.2}}, "Si_O_Si_bridges": 40, "oxygens_on_one_Si": 16, "O_O_bonds": 0}, "structure_from_the_learned_potentials": {"cell_angstrom": [10.5, 10.5, 29.0], "elements": "Si O O Si O O O O O O O O O O Si O O O O Si O Si O Si O O O Si O O Si O Si Si O O O O O Si O O Si Si Si Si Si O O O O O O Si Si O O O Si Si Si Si O O O O O O Si Si O O O O O Hf O O Hf Hf O O O Hf Hf O Hf O Hf O O Hf O O O O O O O O O O Hf Hf O Hf O Hf Hf Hf O O Hf O O O O O O O O Hf O O O O O O Hf O O Hf O Hf Hf O Hf O Hf Hf Hf O O O Dy O O O O O O O Dy O Sm Dy Sm O O O Dy Dy O Dy", "tags": "01100000110010110111111101010010011001101110101111100110110000110000011012222112121222122211122222122121112111112111221112112121122211112221212211111111111111111111", "positions_angstrom": [[5.218, 5.362, 7.927], [0.744, 8.984, 10.213], [8.125, 3.74, 9.119], [4.324, 3.213, 6.038], [1.137, 1.319, 5.854], [6.629, 0.207, 6.056], [0.399, 10.289, 8.008], [4.559, 6.758, 7.368], [2.837, 4.262, 9.91], [8.873, 2.027, 10.848], [2.836, 3.386, 5.396], [2.194, 7.564, 6.584], [7.665, 7.136, 11.165], [7.838, 1.337, 8.174], [1.713, 3.209, 9.334], [9.433, 6.01, 9.853], [4.456, 1.588, 6.167], [7.692, 9.581, 11.846], [3.626, 7.252, 19.712], [8.568, 3.049, 12.193], [5.226, 5.341, 9.53], [4.717, 9.577, 9.314], [4.077, 10.235, 10.602], [5.735, 2.35, 11.768], [0.028, 6.51, 5.436], [7.074, 2.616, 12.69], [10.154, 7.907, 7.589], [8.951, 6.135, 11.39], [5.563, 3.87, 5.162], [4.366, 4.037, 7.461], [10.393, 3.44, 14.639], [4.326, 9.26, 6.216], [7.028, 4.199, 5.864], [9.456, 4.682, 8.971], [7.984, 10.426, 14.391], [3.38, 8.829, 8.58], [7.637, 2.713, 6.072], [6.095, 8.778, 9.772], [4.8, 1.243, 12.53], [1.472, 2.885, 6.133], [3.893, 6.106, 11.677], [3.396, 2.066, 16.129], [7.576, 8.645, 10.506], [0.607, 7.782, 6.266], [5.29, 6.032, 16.761], [0.201, 0.11, 6.387], [8.476, 9.316, 13.313], [4.859, 3.692, 11.588], [1.189, 4.367, 14.597], [8.795, 9.036, 9.455], [2.313, 10.318, 12.474], [1.792, 2.91, 7.724], [9.182, 0.542, 6.075], [4.148, 4.864, 10.687], [7.78, 2.218, 9.545], [9.522, 5.233, 7.485], [6.345, 1.981, 10.276], [1.697, 1.88, 10.216], [10.381, 8.952, 8.821], [7.81, 1.194, 6.572], [5.103, 0.162, 6.608], [3.623, 8.076, 7.155], [0.236, 3.869, 9.474], [8.467, 4.634, 11.873], [5.194, 0.178, 8.216], [0.514, 9.245, 5.552], [6.644, 5.122, 7.159], [0.252, 3.848, 5.66], [9.777, 5.136, 5.898], [3.938, 10.352, 12.209], [10.157, 6.637, 12.3], [8.309, 4.967, 5.176], [0.078, 2.054, 20.117], [5.344, 8.563, 22.013], [5.345, 5.844, 21.829], [1.847, 7.098, 23.41], [1.846, 5.845, 21.829], [7.119, 2.04, 16.4], [8.745, 6.022, 19.642], [5.342, 1.843, 23.402], [7.162, 9.899, 20.17], [3.592, 0.55, 23.767], [3.658, 9.92, 20.074], [7.093, 9.681, 22.299], [0.094, 4.436, 22.316], [1.841, 3.318, 22.02], [3.521, 8.845, 18.284], [7.09, 2.99, 23.836], [8.841, 1.843, 23.405], [8.844, 3.321, 22.024], [5.286, 2.251, 18.086], [1.852, 0.721, 16.474], [3.488, 1.941, 19.811], [7.093, 8.245, 23.832], [1.837, 0.594, 21.815], [8.848, 5.849, 21.835], [8.84, 0.596, 21.816], [1.846, 8.565, 22.012], [8.425, 7.33, 17.735], [0.091, 2.99, 23.838], [5.342, 0.592, 21.815], [1.537, 2.089, 18.014], [3.594, 4.433, 22.309], [1.754, 0.86, 19.799], [0.059, 4.764, 20.199], [5.333, 5.961, 19.751], [3.595, 8.246, 23.831], [1.827, 6.181, 19.562], [7.222, 3.106, 18.103], [0.028, 3.441, 18.643], [7.018, 7.231, 19.908], [3.651, 4.738, 19.982], [5.344, 7.097, 23.411], [6.068, 6.318, 15.388], [1.965, 7.521, 17.803], [0.248, 9.947, 16.266], [7.09, 0.548, 23.772], [3.597, 5.801, 23.784], [3.479, 9.91, 16.41], [9.101, 2.035, 18.071], [1.538, 4.796, 18.062], [3.595, 9.681, 22.295], [7.03, 4.698, 20.181], [10.433, 7.154, 16.089], [7.095, 5.802, 23.789], [10.486, 7.181, 19.414], [8.845, 8.568, 22.021], [0.045, 9.994, 20.186], [8.928, 0.692, 19.716], [5.344, 3.317, 22.017], [0.102, 5.802, 23.792], [1.84, 1.843, 23.403], [8.825, 4.574, 18.215], [5.261, 0.935, 19.719], [7.063, 8.685, 18.536], [8.199, 7.854, 13.969], [0.096, 9.683, 22.297], [0.089, 0.548, 23.772], [8.847, 7.1, 23.417], [10.463, 8.39, 17.616], [7.093, 4.435, 22.314], [1.806, 10.053, 18.261], [3.592, 2.991, 23.832], [0.099, 8.246, 23.831], [3.426, 3.436, 17.972], [7.147, 1.9, 19.735], [10.083, 9.56, 12.908], [9.834, 2.736, 13.171], [5.926, 4.946, 17.853], [4.622, 9.133, 13.005], [9.14, 4.299, 15.214], [8.694, 9.873, 18.03], [8.973, 0.828, 16.028], [3.807, 5.446, 16.561], [1.178, 8.066, 12.507], [4.607, 7.092, 13.44], [0.554, 0.531, 11.31], [0.262, 2.058, 15.502], [5.318, 7.405, 17.752], [2.564, 7.217, 14.072], [8.466, 6.373, 15.474], [1.806, 6.047, 15.754], [5.486, 10.04, 18.122], [5.182, 0.935, 16.197]]}, "structure_after_r2SCAN": {"cell_angstrom": [10.5, 10.5, 29.0], "elements": "Si O O Si O O O O O O O O O O Si O O O O Si O Si O Si O O O Si O O Si O Si Si O O O O O Si O O Si Si Si Si Si O O O O O O Si Si O O O Si Si Si Si O O O O O O Si Si O O O O O Hf O O Hf Hf O O O Hf Hf O Hf O Hf O O Hf O O O O O O O O O O Hf Hf O Hf O Hf Hf Hf O O Hf O O O O O O O O Hf O O O O O O Hf O O Hf O Hf Hf O Hf O Hf Hf Hf O O O Dy O O O O O O O Dy O Sm Dy Sm O O O Dy Dy O Dy", "tags": "01100000110010110111111101010010011001101110101111100110110000110000011012222112121222122211122222122121112111112111221112112121122211112221212211111111111111111111", "positions_angstrom": [[5.218, 5.362, 7.927], [0.626, 9.095, 10.256], [8.077, 3.819, 9.095], [4.324, 3.213, 6.038], [1.137, 1.319, 5.854], [6.629, 0.207, 6.056], [0.399, 10.289, 8.008], [4.559, 6.758, 7.368], [2.779, 4.387, 9.829], [8.717, 2.017, 10.697], [2.836, 3.386, 5.396], [2.194, 7.564, 6.584], [7.643, 7.13, 10.972], [7.838, 1.337, 8.174], [1.737, 3.247, 9.311], [9.58, 5.97, 9.879], [4.456, 1.588, 6.167], [7.466, 9.622, 11.53], [3.816, 7.036, 18.869], [8.488, 3.062, 11.995], [5.281, 5.299, 9.515], [4.681, 9.569, 9.283], [4.041, 10.189, 10.604], [5.636, 2.49, 11.646], [0.028, 6.51, 5.436], [7.002, 2.702, 12.541], [10.154, 7.907, 7.589], [8.922, 6.179, 11.323], [5.563, 3.87, 5.162], [4.366, 4.037, 7.461], [10.751, 3.298, 14.033], [4.326, 9.26, 6.216], [7.028, 4.199, 5.864], [9.471, 4.661, 8.96], [7.39, 10.541, 14.055], [3.38, 8.829, 8.58], [7.637, 2.713, 6.072], [6.004, 8.652, 9.588], [4.795, 1.339, 12.44], [1.472, 2.885, 6.133], [3.891, 6.297, 11.446], [3.592, 1.872, 15.281], [7.49, 8.612, 10.27], [0.607, 7.782, 6.266], [5.457, 5.753, 15.935], [0.201, 0.11, 6.387], [8.081, 9.473, 13.044], [4.71, 3.795, 11.582], [1.554, 4.12, 13.614], [8.738, 9.019, 9.305], [2.329, 10.487, 12.626], [1.792, 2.91, 7.724], [9.182, 0.542, 6.075], [4.102, 4.96, 10.608], [7.659, 2.292, 9.444], [9.522, 5.233, 7.485], [6.192, 2.15, 10.133], [1.826, 1.916, 10.157], [10.381, 8.952, 8.821], [7.81, 1.194, 6.572], [5.103, 0.162, 6.608], [3.623, 8.076, 7.155], [0.193, 3.754, 9.45], [8.451, 4.68, 11.85], [5.194, 0.178, 8.216], [0.514, 9.245, 5.552], [6.644, 5.122, 7.159], [0.252, 3.848, 5.66], [9.777, 5.136, 5.898], [3.932, 10.44, 12.193], [9.923, 6.755, 12.394], [8.309, 4.967, 5.176], [0.248, 1.839, 19.245], [5.502, 8.357, 21.122], [5.503, 5.638, 20.938], [2.005, 6.893, 22.519], [2.004, 5.639, 20.938], [7.354, 2.048, 15.562], [8.91, 5.842, 18.782], [5.5, 1.637, 22.511], [7.365, 9.658, 19.266], [3.75, 0.344, 22.876], [3.799, 9.711, 19.168], [7.251, 9.475, 21.408], [0.252, 4.23, 21.425], [1.999, 3.112, 21.129], [3.675, 8.629, 17.404], [7.248, 2.784, 22.945], [8.999, 1.637, 22.514], [9.002, 3.116, 21.132], [5.49, 2.027, 17.232], [2.107, 0.547, 15.574], [3.666, 1.716, 18.938], [7.251, 8.039, 22.942], [1.995, 0.389, 20.924], [9.006, 5.644, 20.944], [8.998, 0.39, 20.925], [2.004, 8.359, 21.121], [8.664, 7.118, 16.914], [0.25, 2.784, 22.947], [5.5, 0.386, 20.924], [1.737, 1.872, 17.175], [3.752, 4.227, 21.418], [1.926, 0.633, 18.9], [0.251, 4.554, 19.326], [5.482, 5.762, 18.893], [3.753, 8.041, 22.94], [2.015, 5.954, 18.727], [7.385, 2.95, 17.323], [0.2, 3.231, 17.781], [7.158, 7.028, 18.995], [3.798, 4.524, 19.127], [5.503, 6.891, 22.52], [6.242, 5.978, 14.574], [2.13, 7.284, 17.006], [0.5, 9.701, 15.316], [7.248, 0.343, 22.88], [3.755, 5.596, 22.893], [3.687, 9.737, 15.667], [9.281, 1.824, 17.207], [1.708, 4.571, 17.206], [3.753, 9.476, 21.404], [7.192, 4.493, 19.326], [10.65, 7.125, 15.223], [7.253, 5.596, 22.898], [10.67, 6.98, 18.601], [9.003, 8.362, 21.13], [0.201, 9.765, 19.295], [9.095, 0.493, 18.839], [5.502, 3.111, 21.126], [0.26, 5.597, 22.901], [1.998, 1.637, 22.512], [8.984, 4.368, 17.435], [5.447, 0.709, 18.81], [7.25, 8.48, 17.618], [7.893, 8.056, 13.773], [0.254, 9.478, 21.406], [0.247, 0.342, 22.881], [9.005, 6.894, 22.526], [10.702, 8.265, 16.877], [7.252, 4.23, 21.423], [1.885, 9.8, 17.38], [3.75, 2.785, 22.942], [0.257, 8.04, 22.94], [3.625, 3.174, 17.13], [7.326, 1.666, 18.9], [9.665, 9.944, 12.936], [9.834, 2.614, 12.782], [6.074, 4.72, 17.061], [4.75, 9.366, 13.062], [9.751, 4.28, 14.835], [8.908, 9.691, 17.109], [9.136, 0.718, 15.191], [3.964, 5.197, 15.747], [0.948, 8.354, 13.087], [4.743, 7.223, 13.136], [0.482, 0.686, 11.248], [0.547, 1.875, 14.8], [5.463, 7.178, 16.835], [2.719, 7.229, 13.834], [8.651, 6.229, 14.723], [1.894, 5.702, 15.083], [5.705, 9.814, 17.244], [5.464, 0.719, 15.224]]}, "notes_on_the_results": {"known_limit": "Where our DFT code holds a lanthanide's 4f shell in the core, it uses pslibrary's PAW files with an added f projector. That projector was set by agreement with VASP, so a repeat in VASP isn't wholly independent. "}, "run_times": ["melt and quench of 2 cells with the learned potential PET-MAD, 64 runs (164 atoms): 2,102 to 5,793 s each on 4 vCPUs (AMD EPYC, Intel Xeon).", "r²SCAN relaxation in our DFT code, 128 runs (164 atoms): 162 to 1,256 s each on 16 vCPUs (AMD EPYC, Intel Xeon).", "HSE06 single point in our DFT code, 4 runs (164 atoms): 432 to 1,277 s each on 16 vCPUs (AMD EPYC, Intel Xeon)."]}